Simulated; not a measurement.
{"formula": "Cu3Mg(OH)6Cl2", "space_group": "P-3m1", "property": "relaxed structure and ground state", "method": {"name": "PBEsol", "program": "dft", "in_general": "The crystal is relaxed with density functional theory in a plane-wave PAW code, using PBEsol, a GGA functional, with spin. DFT starts from a learned potential's guess (PET-MAD or PET-OMat) where that lies near the starting structure, and from the starting structure too where the guess goes far. A few collinear magnetic orders are tried wherever a moment survives, and the relaxation keeps the starting symmetry unless such an order lowers it. All this is at 0 K, for perfectly ordered crystals, without zero-point energy, spin–orbit coupling, a Hubbard U or long-range dispersion forces."}, "caution": "Some of these results are doubtful; see the notes after them.", "structure": {"cell": {"a": 6.205, "c": 5.698}, "sites": [["Cu", "3e", 0.5, 0, 0], ["Mg", "1a", 0, 0, 0], ["O", "6i", 0.1763, 0.8237, 0.1577], ["H", "6i", 0.2045, 0.7955, 0.3235], ["Cl", "2d", "1/3", "2/3", 0.6153]], "relaxed_in": "PBEsol", "starting_structure": "a measured one from the Crystallography Open Database", "before_relaxation": {"space_group": "P-3m1", "cell": {"a": 6.273, "c": 5.747}, "sites": [["Cu", "3e", 0.5, 0, 0], ["Mg", "1a", 0, 0, 0], ["O", "6i", 0.1759, 0.8241, 0.1558], ["H", "6i", 0.203, 0.797, 0.283], ["Cl", "2d", "1/3", "2/3", 0.6364]]}}, "values": {"volume_Å3_per_atom": 10.55, "density_g_per_cm3": 3.39, "formation_energy_eV_per_atom": -1.101, "band_gap_eV": 0.59, "least_direct_gap_eV": 0.66, "magnetic_order": "antiferromagnetic", "net_spin_moment_μB_per_formula_unit": 0.0, "largest_atomic_spin_moment_μB": 0.6}, "measured": ["Measured at 293 K: a = 6.273 Å and c = 5.747 Å (Malcherek and Schlüter, Acta Crystallographica B, 2007; COD 2102738). The relaxed volume is 3.0% smaller. In the measured cell, the relaxed fractional coordinates put every atom but H within 0.13 Å of its measured place, and every H within 0.24 Å. A measured place of H is often rough, above all where it was found with X-rays, which hardly see H and put it too near the atom that it is bonded to."], "notes_on_the_results": {"notes": ["Relaxed Cu₃Mg(OH)₆Cl₂: space group P-3m1, 18 atoms in the primitive cell, 10.55 Å³ per atom, 3.39 g/cm³", "Neighbours: Cu has 4 O at 1.96 Å and 2 Cl at 2.83 Å [CuO₄Cl₂ octahedron, uneven bonds, angles 84 to 96°]. Mg has 6 O at 2.10 Å [MgO₆ octahedron, angles 77 to 103°]. O has 1 H at 0.99 Å, 2 Cu at 1.96 Å and 1 Mg at 2.10 Å. H has 1 O at 0.99 Å, and faces 1 Cl at 2.16 Å (O–H···Cl 158°). Cl has 3 H at 2.16 Å on other atoms and 3 Cu at 2.83 Å. The shortest Cu–Cu distance is 3.10 Å and Cu–Mg 3.10 Å.", "The strongest bonds, judged by their lengths, form layers, and the shortest contact between those is H–Cl at 2.16 Å. Between atoms other than H it is O–Cl at 3.11 Å.", "DFT ends in this structure both from the starting structure and from a learned potential's guess.", "Formation energy: −1.101 eV per atom, from fcc Cu (space group Fm-3m), hcp Mg (space group P6_3/mmc), O₂ molecules, H₂ molecules and Cl₂ molecules.", "Magnetism: antiferromagnetic, with no net moment. Spins are opposed in 1/3 of the Cu–Cu pairs at 3.10 Å. The spins form (100) layers 2.7 Å apart, two up and two down. The moments within atomic spheres, whose radii are about 0.4 of each atom's shortest bond and so grow with it, are Cu ±0.60; O ±0.08 and 0.00 μB.", "This is the lowest state found from eight collinear starts. On the structure relaxed from parallel spins, rougher runs with fewer k-points give the states these energies in meV per Cu, by the share of Cu–Cu pairs that are opposed: this order (1/3 at 3.10 Å, 2/3 at 5.37 Å and none at 5.70 Å), −2.6; 2/3 at 3.10 Å, 1/3 at 5.37 Å and all at 5.70 Å, −1.9; 2/3 at 3.10 Å, 1/3 at 5.37 Å and none at 5.70 Å, −1.8; none at 3.10 Å, none at 5.37 Å and all at 5.70 Å, 0.0; parallel, 0. With each relaxed and with the full k-points, this state lies 3.5 meV per Cu below parallel spins. The list leaves out further states, from +1.0 up.", "This order shifts atoms by up to 0.03 Å, which is averaged out in the structure above.", "Band gap (PBEsol): 0.59 eV, indirect. The least direct gap is 0.66 eV. That is in the zone of the magnetic cell, which is twice as large as the crystal's primitive cell and folds its bands."]}, "run_times": {"this_calculation": ["PBEsol single point, 9 runs: from 4 s (18 atoms, 80 k-points, light settings) to 36 s (18 atoms, 288 k-points, spin-polarised) on 4 vCPUs (AMD EPYC), summing to 2.1 min.", "PBEsol single point, 4 runs (36 atoms, spin-polarised, light settings): from 5 s to 13 s (both of those: 36 k-points) on 16 vCPUs, summing to 32 s.", "PBEsol relaxation, 5 runs (spin-polarised): from 6 s (18 atoms, 252 k-points, 2 steps) to 45 s (36 atoms, 48 k-points, 6 steps) on 16 vCPUs, summing to 1.7 min.", "PBEsol relaxation (18 atoms, 4×4×4 k-mesh, spin-polarised, 7 steps): 38 s on 4 vCPUs (AMD EPYC).", "PBEsol single point with band energies, 2 runs (36 atoms, 126 k-points, spin-polarised): 97 s (bands at 38 k-points) and 3.2 min (bands at 121 k-points) on 16 vCPUs (Intel Xeon).", "Together these used 2.1 vCPU-hours."]}}